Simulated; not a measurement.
{"formula": "CsReO2F4", "space_group": "P-42_1m", "property": "effective masses", "method": {"name": "r²SCAN+rVV10 without spin–orbit coupling or phonons, as the bare bands' conductivity masses, averaged over each edge's carriers at 300 K", "program": "The DFT code and BoltzTraP2 26.3.1"}, "notes": ["A carrier's mass is the harmonic mean over directions.", "The distance to the next band is the least at one k-point, among the states within 0.1 eV of the edge.", "A density-of-states mass gives the effective density of states at 300 K, and can lie under the conductivity mass where a band isn't parabolic.", "Spin–orbit coupling on its heavy atoms can change the masses markedly.", "Values are capped at 50 mₑ. A heavier mass is only rough, and the interpolation's noise can make it far too light.", "The remaining notes are on the crystal's structure and ground state.", "The gap of a halide in r²SCAN+rVV10 is typically 25 to 35% too narrow, by our tests.", "With spin–orbit coupling a gap in r²SCAN+rVV10 is usually too narrow, so it needn't be nearer the real one than the gap without."], "caution": "Some of these results are doubtful; see the notes after them.", "values": {"electron_mass_mₑ": "over 50", "electron_masses_by_direction_mₑ": {"in the ab plane": "over 50", "along c": "over 50"}, "electron_density_of_states_mass_mₑ": 35, "effective_density_of_conduction_states_at_300_K_per_cm3": 5.2e+21, "conduction_bottom_at": "M", "distance_to_the_next_conduction_band_eV": 0.0, "hole_mass_mₑ": "over 50", "hole_masses_by_direction_mₑ": {"in the ab plane": "over 50", "along c": 17}, "hole_density_of_states_mass_mₑ": 37, "effective_density_of_valence_states_at_300_K_per_cm3": 5.7e+21, "valence_top_at": "Z", "distance_to_the_next_valence_band_eV": 0.0}, "structure": {"cell": {"a": 6.519, "c": 8.426}, "sites": [["Cs", "2c", 0, 0.5, 0.1951], ["Re", "2c", 0, 0.5, 0.6956], ["O", "4e", 0.1428, 0.6428, 0.5682], ["F", "4e", 0.1368, 0.6368, 0.8753], ["F", "4e", 0.3001, 0.8001, 0.2696]], "relaxed_in": "r²SCAN+rVV10", "starting_structure": "a calculated one, made by putting other elements into a structure from the Materials Project or the Crystallography Open Database and relaxing it with the learned potential PET-OMat"}, "ground_state": {"method": "r²SCAN+rVV10", "program": "dft", "energy_above_hull_meV_per_atom": 55, "magnetic_order": "none"}, "notes_on_the_results": {"notes": ["Electrons, whose edge lies at M: 59 mₑ in the ab plane and 660 along c, with a harmonic mean of 85. Their density-of-states mass, with all bands and valleys, is 34.9 mₑ. Two bands meet at the edge, to within 5 meV.", "Holes, whose edge lies at Z: 3500 mₑ in the ab plane and 16.9 along c, with a harmonic mean of 50. Their density-of-states mass, with all bands and valleys, is 37.2 mₑ. Two bands meet at the edge, to within 5 meV.", "The remaining notes are on the crystal's structure and ground state.", "The crystal's relaxation moved far from the starting structure.", "The crystal's strongest bonds, judged by their lengths, formed layers before its relaxation, and now form a three-dimensional network.", "The crystal lies 55 meV per atom above another structure of this formula, one built by analogy with a form of CsReO₂Cl₄, in space group P2_1/c."], "on_the_method": {"known_error": "We have no test on bands as narrow as its electrons' and holes', whose masses depend strongly on the functional, and whose real carriers often hop as small polarons."}}, "run_times": {"this_property": ["r²SCAN+rVV10 single point with band energies, 4 runs (16 atoms, 36 k-points): from 9 s (bands at 24 k-points) to 29 s (bands at 320 k-points) on 16 vCPUs (AMD EPYC), summing to 83 s.", "r²SCAN+rVV10 single point with band energies, 2 runs (16 atoms, 36 k-points): 10 s (bands at 1 k-point) and 12 s (bands at 11 k-points) on 4 vCPUs (AMD EPYC).", "BoltzTraP2, band interpolation and Boltzmann transport (16 atoms, 6 bands, 76 irreducible k-points): 4 s on 4 vCPUs (AMD EPYC).", "Together these used 24 vCPU-minutes."]}}